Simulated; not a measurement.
{"material": "Cu₃Au(111) on GeO₂(110) (rutile structure)", "family": "metal films on oxides and halides", "design": {"metal": "Cu3Au(111)", "substrate": "r-GeO2(110)"}, "interface": "Cu₃Au(111) on GeO₂(110) (rutile structure)", "metal_structure": "L1₂", "model": "A clean film on a clean face, at 0 K. It is strained to a common cell with at least six of its atoms to a layer, and never to a smaller one or a multiple of that, even where the two lattices match, so it usually meets the face at many different sites. The work of adhesion is the work to part them, or twice the metal's surface energy if that is less. The contact angle follows from it by the Young–Dupré equation.", "method": "r²SCAN+rVV10 with PAW at 450 eV, in the DFT code. The learned potential PET-MAD searched for the face's reconstruction and the film's placing, and DFT relaxed the lowest that it found, with the ceramic's lower half held and the film's outer layers rigid. There is no dipole correction. The ceramic's surface energy is the mean for slabs of six and of seven layers, which give 1.44 and 1.45 J/m², by r²SCAN+rVV10, with its own PAW datasets and a smooth cutoff centred on 540 eV. Those two had every atom free, 0.05 eV of smearing and a dipole correction. Each material's crystal, the ceramic's surface energy, the metal's and an insulator's band edges were calculated once beforehand, and aren't among this design's timed runs. The crystals and edges are from the DFT code, and a surface energy whose method isn't given above is from the DFT code.", "check_against_measurements": {"summary": "The work of adhesion was compared with published wetting, mostly read at second hand (Harding 1970, Ogino 1973, Li 1992, Gladkikh 2015, and others). Nearly all is of liquid drops, whose works were divided by 0.78, the median ratio of the liquids' measured tensions to the calculated surface energies. On 46 pairs, changes were 0.73 J/m² off, against 0.84 for predicting none, but changes of substrate alone were no better than predicting none, and Fe, Co and Ni on silica came out about 1 J/m² too low. So the least change is supported only for a change of metal. A single contact angle, fitted to all pairs, does better, at 0.60. Pairs that reacted in the laboratory were left out, though some are allowed here, such as Ti on MgO. The angle was not scored, and the height and the barrier are unchecked. Three pairs that were found later, on Y₂O₃ and BaTiO₃, were missed by 0.4 to 0.6 J/m², and leave those figures nearly as they are. Only 16 of the listed crystals were compared, so the rest are unchecked, as are films of Sb, Bi and compounds.", "properties": {"work of adhesion": {"bar": "missed, with an error in a change of 0.73 J/m² where at most 0.45 was allowed, and 73% of signs right where 80% were needed", "least_change_taken_as_resolved": "0.8 J/m²"}}, "failed": {"a work of adhesion's change between two substrates": "an error in a change of 0.68 J/m², against a bar of 0.45 and 0.60 for predicting no change"}}, "warnings": ["A barrier below about 1 eV may be no barrier at all, since r²SCAN's Fermi level stops near its own conduction edge, which lies up to 0.8 eV below HSE06's.", "The film is perfectly ordered, and none of its elements is let gather at a face. Its contact angle is only formal."], "caution": "Some of these results are doubtful; see the notes after them.", "work_of_adhesion_J_per_m2": 1.08, "work_to_part_J_per_m2": 1.08, "work_to_part_before_sides_relax_J_per_m2": 1.96, "work_to_part_by_PET_MAD_J_per_m2": 0.63, "given_back_as_sides_relax_J_per_m2": {"film": 0.07, "ceramic": 0.81}, "contact_angle_degrees": 110, "metal_surface_energy_J_per_m2": 1.63, "ceramic_surface_energy_mean_of_both_faces_J_per_m2": 1.44, "first_layer_above_highest_ceramic_atom_angstrom": 2.01, "first_layer_to_nearest_ceramic_atom": {"Au–O": {"least_angstrom": 2.48, "mean_angstrom": 2.87, "film_atoms": 6, "film_atoms_near_the_least": 4, "near_means_within_angstrom": 0.35}, "Au–Ge": {"least_angstrom": 2.5, "mean_angstrom": 3.19, "film_atoms": 6, "film_atoms_near_the_least": 2, "near_means_within_angstrom": 0.35}, "Cu–O": {"least_angstrom": 1.97, "mean_angstrom": 2.71, "film_atoms": 18, "film_atoms_near_the_least": 6, "near_means_within_angstrom": 0.35}, "Cu–Ge": {"least_angstrom": 3.3, "mean_angstrom": 3.51, "film_atoms": 18, "film_atoms_near_the_least": 14, "near_means_within_angstrom": 0.35}}, "in_the_top_angstrom_of_a_cell_of_the_bare_face": "1 O", "area_angstrom2": 142.7, "film_principal_strains": [0.0103, -0.0155], "angle_as_laid_between_film_shortest_in_plane_bond_and_face_shortest_repeat_degrees": 23.4, "k_mesh": [3, 2, 1], "electron_barrier_with_HSE06_edges_eV": 0.48, "ceramic_HSE06_gap_on_its_mesh_eV": 3.82, "barrier_range_over_the_middle_atoms_eV": 2.75, "barrier_definition": "The bulk's HSE06 conduction edge, lined up on the electrostatic potential at the slab's middle atoms, less the slab's r²SCAN+rVV10 Fermi level. The range is the span of those atoms' line-ups. That span is between single sites of a thin, relaxed slab, and isn't the mean's error. In 173 test designs the innermost atoms alone moved the mean by at most about 0.25 eV.", "bulk_HSE06_and_r2SCAN_edges_seconds_on_16_CPUs": 10, "crystals": ["Cu₃Au is indexed in Pm-3m, with a = 3.716 Å, as DFT relaxed it. It started from the Crystallography Open Database's entry 9013496, which PET-MAD relaxed first."], "structure_relaxed_by_PET_MAD": {"cell_angstrom": [[6.219, -8.606, 0.0], [12.438, 5.737, 0.0], [0.0, 0.0, 28.249]], "elements": ["O", "O", "O", "O", "O", "O", "O", "O", "Ge", "Ge", "Ge", "Ge", "Ge", "Ge", "Ge", "Ge", "O", "O", "O", "O", "O", "O", "O", "O", "O", "O", "O", "O", "O", "O", "O", "O", "Ge", "Ge", "Ge", "Ge", "Ge", "Ge", "Ge", "Ge", "O", "O", "O", "O", "O", "O", "O", "O", "O", "O", "O", "O", "O", "O", "O", "O", "Ge", "Ge", "Ge", "Ge", "Ge", "Ge", "Ge", "Ge", "O", "O", "O", "O", "O", "O", "O", "O", "O", "O", "O", "O", "O", "O", "O", "O", "Ge", "Ge", "Ge", "Ge", "Ge", "Ge", "Ge", "Ge", "O", "O", "O", "O", "O", "O", "O", "O", "O", "O", "O", "O", "O", "O", "O", "O", "Ge", "Ge", "Ge", "Ge", "Ge", "Ge", "Ge", "Ge", "O", "O", "O", "O", "O", "O", "O", "O", "O", "O", "O", "O", "O", "O", "O", "O", "Ge", "Ge", "Ge", "Ge", "Ge", "Ge", "Ge", "Ge", "O", "O", "O", "O", "O", "O", "O", "O", "Cu", "Cu", "Cu", "Cu", "Cu", "Cu", "Cu", "Cu", "Cu", "Cu", "Cu", "Cu", "Cu", "Cu", "Cu", "Cu", "Cu", "Cu", "Au", "Au", "Au", "Au", "Au", "Au", "Cu", "Cu", "Cu", "Cu", "Cu", "Cu", "Cu", "Cu", "Cu", "Cu", "Cu", "Cu", "Cu", "Cu", "Cu", "Cu", "Cu", "Cu", "Au", "Au", "Au", "Au", "Au", "Au", "Cu", "Cu", "Cu", "Cu", "Cu", "Cu", "Cu", "Cu", "Cu", "Cu", "Cu", "Cu", "Cu", "Cu", "Cu", "Cu", "Cu", "Cu", "Au", "Au", "Au", "Au", "Au", "Au", "Cu", "Cu", "Cu", "Cu", "Cu", "Cu", "Cu", "Cu", "Cu", "Cu", "Cu", "Cu", "Cu", "Cu", "Cu", "Cu", "Cu", "Cu", "Au", "Au", "Au", "Au", "Au", "Au"], "positions_angstrom": [[15.548, -0.001, 5.5], [9.329, -2.87, 5.5], [3.11, -2.87, 5.5], [9.329, -0.001, 5.5], [3.11, -0.001, 5.5], [15.548, -2.87, 5.5], [9.329, 2.868, 5.5], [9.329, -5.738, 5.5], [15.548, 1.434, 6.576], [9.329, -1.435, 6.576], [3.11, -1.435, 6.576], [9.329, 1.434, 6.576], [3.11, 1.434, 6.576], [15.548, -1.435, 6.576], [9.329, 4.302, 6.576], [9.329, -4.304, 6.576], [13.591, 1.434, 6.584], [7.372, -1.435, 6.584], [1.153, -1.435, 6.584], [7.372, 1.434, 6.584], [7.372, -7.172, 6.584], [13.591, -1.435, 6.584], [13.591, -4.303, 6.584], [7.372, -4.303, 6.584], [5.067, -4.303, 6.583], [11.286, -1.435, 6.583], [5.067, -1.435, 6.583], [11.286, 1.434, 6.583], [5.067, 1.434, 6.583], [17.505, -1.435, 6.583], [11.286, 4.302, 6.583], [11.286, -4.303, 6.583], [6.219, -5.738, 6.834], [12.438, -2.869, 6.834], [6.219, -2.869, 6.834], [12.438, -0.0, 6.834], [6.219, -0.0, 6.834], [0.0, -0.0, 6.834], [12.438, 2.868, 6.834], [6.219, 2.868, 6.834], [15.548, -0.0, 7.942], [9.329, -2.869, 7.942], [3.11, -2.869, 7.942], [9.329, -0.0, 7.942], [3.11, -0.0, 7.942], [15.548, -2.869, 7.942], [9.329, 2.868, 7.942], [9.329, -5.738, 7.942], [6.219, -5.737, 8.642], [12.438, -2.869, 8.642], [6.219, -2.869, 8.642], [12.438, -0.0, 8.642], [6.219, -0.0, 8.642], [0.0, -0.0, 8.642], [12.438, 2.868, 8.642], [6.219, 2.868, 8.642], [6.219, -4.303, 9.844], [12.438, -1.434, 9.844], [6.219, -1.434, 9.844], [12.438, 1.434, 9.844], [6.219, 1.434, 9.844], [6.219, -7.172, 9.844], [12.438, 4.303, 9.844], [12.438, -4.303, 9.844], [4.318, -4.303, 9.844], [10.537, -1.434, 9.844], [4.318, -1.434, 9.844], [10.537, 1.434, 9.844], [4.318, 1.434, 9.844], [16.756, -1.434, 9.844], [10.537, 4.303, 9.844], [10.537, -4.303, 9.844], [14.34, 1.434, 9.844], [8.12, -1.434, 9.844], [1.901, -1.434, 9.844], [8.12, 1.434, 9.844], [8.12, -7.172, 9.844], [14.34, -1.434, 9.844], [14.34, -4.303, 9.844], [8.12, -4.303, 9.844], [15.548, 0.0, 9.844], [9.329, -2.869, 9.844], [3.11, -2.869, 9.844], [9.329, 0.0, 9.844], [3.11, 0.0, 9.844], [15.548, -2.869, 9.844], [9.329, 2.869, 9.844], [9.329, -5.737, 9.844], [6.214, -5.73, 11.063], [12.433, -2.842, 11.055], [6.223, -2.875, 11.066], [12.44, -0.024, 11.056], [6.215, -0.034, 11.05], [0.006, 0.034, 11.049], [12.448, 2.866, 11.014], [6.211, 2.87, 11.014], [15.546, 0.002, 11.8], [9.328, -2.866, 11.807], [3.121, -2.871, 11.811], [9.331, -0.03, 11.814], [3.111, 0.001, 11.803], [15.548, -2.838, 11.811], [9.331, 2.869, 11.803], [9.318, -5.734, 11.807], [15.478, 1.438, 13.056], [9.317, -1.442, 13.098], [3.06, -1.429, 13.06], [9.32, 1.428, 13.037], [3.163, 1.432, 13.057], [15.556, -1.428, 13.087], [9.339, 4.311, 13.037], [9.399, -4.307, 13.053], [13.586, 1.386, 13.204], [7.364, -1.441, 13.156], [1.165, -1.391, 13.155], [7.409, 1.392, 13.099], [7.404, -7.162, 13.13], [13.602, -1.422, 13.155], [13.645, -4.244, 13.148], [7.392, -4.313, 13.141], [5.047, -4.295, 13.152], [11.27, -1.441, 13.166], [5.036, -1.438, 13.136], [11.234, 1.378, 13.175], [5.059, 1.394, 13.161], [17.512, -1.428, 13.144], [11.25, 4.35, 13.102], [11.292, -4.253, 13.193], [6.233, -5.738, 12.87], [12.459, -2.89, 12.841], [6.204, -2.87, 12.876], [12.416, 0.025, 12.84], [6.215, 0.032, 12.832], [0.007, -0.029, 12.832], [12.38, 2.881, 13.731], [6.284, 2.865, 13.718], [15.611, 0.022, 14.239], [9.265, -2.906, 14.256], [3.03, -2.854, 14.258], [9.266, 0.007, 14.283], [3.107, 0.005, 14.249], [15.592, -2.873, 14.287], [9.332, 2.871, 14.228], [9.418, -5.749, 14.252], [12.513, -1.381, 16.385], [17.663, -0.924, 16.379], [22.767, -0.34, 16.16], [15.594, -5.702, 16.206], [20.876, -5.307, 16.191], [19.768, 3.87, 16.381], [11.541, -3.673, 16.396], [16.62, -3.212, 16.139], [21.815, -2.788, 16.214], [14.585, -8.114, 16.159], [13.53, 1.04, 16.388], [18.74, 1.556, 16.355], [13.986, -3.459, 16.296], [19.112, -2.965, 16.353], [24.374, -2.518, 16.355], [10.948, 0.814, 16.341], [16.158, 1.241, 16.296], [21.237, 1.858, 16.252], [9.979, -1.588, 16.423], [15.04, -1.082, 16.421], [20.174, -0.605, 16.293], [12.923, -5.878, 16.158], [18.263, -5.423, 16.171], [17.245, 3.667, 16.287], [9.702, -0.045, 18.453], [14.899, 0.411, 18.492], [20.092, 0.882, 18.439], [12.846, -4.446, 18.442], [17.994, -3.94, 18.377], [23.174, -3.427, 18.427], [8.671, -2.482, 18.481], [13.872, -2.024, 18.49], [19.084, -1.517, 18.481], [11.784, -6.766, 18.41], [16.971, -6.282, 18.387], [15.914, 2.766, 18.401], [11.268, -2.251, 18.521], [16.471, -1.798, 18.463], [21.67, -1.318, 18.367], [14.376, -6.543, 18.309], [13.325, 2.566, 18.44], [18.501, 3.04, 18.484], [7.135, -0.298, 18.451], [12.299, 0.16, 18.493], [17.487, 0.627, 18.477], [10.219, -4.655, 18.418], [15.428, -4.177, 18.382], [20.609, -3.697, 18.382], [10.042, -3.134, 20.604], [15.225, -2.656, 20.604], [20.408, -2.178, 20.604], [13.152, -7.437, 20.604], [12.115, 1.647, 20.604], [17.298, 2.125, 20.604], [11.079, -0.744, 20.604], [16.261, -0.266, 20.604], [21.444, 0.212, 20.604], [14.188, -5.047, 20.604], [19.371, -4.569, 20.604], [18.334, 4.515, 20.604], [8.488, -0.983, 20.604], [13.67, -0.505, 20.604], [18.853, -0.027, 20.604], [11.597, -5.286, 20.604], [16.78, -4.808, 20.604], [21.962, -4.33, 20.604], [12.634, -2.895, 20.604], [17.816, -2.417, 20.604], [22.999, -1.939, 20.604], [15.743, -7.198, 20.604], [14.707, 1.886, 20.604], [19.889, 2.364, 20.604], [12.461, -1.381, 22.749], [17.644, -0.903, 22.749], [22.826, -0.425, 22.749], [15.57, -5.684, 22.749], [20.753, -5.206, 22.749], [19.717, 3.878, 22.749], [11.424, -3.772, 22.749], [16.607, -3.294, 22.749], [21.79, -2.816, 22.749], [14.534, -8.075, 22.749], [13.497, 1.009, 22.749], [18.68, 1.487, 22.749], [14.016, -3.533, 22.749], [19.198, -3.055, 22.749], [24.381, -2.576, 22.749], [10.906, 0.77, 22.749], [16.089, 1.248, 22.749], [21.271, 1.726, 22.749], [9.87, -1.62, 22.749], [15.052, -1.142, 22.749], [20.235, -0.664, 22.749], [12.979, -5.923, 22.749], [18.162, -5.445, 22.749], [17.125, 3.639, 22.749]]}, "structure_relaxed_by_DFT": {"cell_angstrom": [[6.219, -8.606, 0.0], [12.438, 5.737, 0.0], [0.0, 0.0, 28.249]], "elements": ["O", "O", "O", "O", "O", "O", "O", "O", "Ge", "Ge", "Ge", "Ge", "Ge", "Ge", "Ge", "Ge", "O", "O", "O", "O", "O", "O", "O", "O", "O", "O", "O", "O", "O", "O", "O", "O", "Ge", "Ge", "Ge", "Ge", "Ge", "Ge", "Ge", "Ge", "O", "O", "O", "O", "O", "O", "O", "O", "O", "O", "O", "O", "O", "O", "O", "O", "Ge", "Ge", "Ge", "Ge", "Ge", "Ge", "Ge", "Ge", "O", "O", "O", "O", "O", "O", "O", "O", "O", "O", "O", "O", "O", "O", "O", "O", "Ge", "Ge", "Ge", "Ge", "Ge", "Ge", "Ge", "Ge", "O", "O", "O", "O", "O", "O", "O", "O", "O", "O", "O", "O", "O", "O", "O", "O", "Ge", "Ge", "Ge", "Ge", "Ge", "Ge", "Ge", "Ge", "O", "O", "O", "O", "O", "O", "O", "O", "O", "O", "O", "O", "O", "O", "O", "O", "Ge", "Ge", "Ge", "Ge", "Ge", "Ge", "Ge", "Ge", "O", "O", "O", "O", "O", "O", "O", "O", "Cu", "Cu", "Cu", "Cu", "Cu", "Cu", "Cu", "Cu", "Cu", "Cu", "Cu", "Cu", "Cu", "Cu", "Cu", "Cu", "Cu", "Cu", "Au", "Au", "Au", "Au", "Au", "Au", "Cu", "Cu", "Cu", "Cu", "Cu", "Cu", "Cu", "Cu", "Cu", "Cu", "Cu", "Cu", "Cu", "Cu", "Cu", "Cu", "Cu", "Cu", "Au", "Au", "Au", "Au", "Au", "Au", "Cu", "Cu", "Cu", "Cu", "Cu", "Cu", "Cu", "Cu", "Cu", "Cu", "Cu", "Cu", "Cu", "Cu", "Cu", "Cu", "Cu", "Cu", "Au", "Au", "Au", "Au", "Au", "Au", "Cu", "Cu", "Cu", "Cu", "Cu", "Cu", "Cu", "Cu", "Cu", "Cu", "Cu", "Cu", "Cu", "Cu", "Cu", "Cu", "Cu", "Cu", "Au", "Au", "Au", "Au", "Au", "Au"], "positions_angstrom": [[15.548, -0.001, 5.5], [9.329, -2.87, 5.5], [3.11, -2.87, 5.5], [9.329, -0.001, 5.5], [3.11, -0.001, 5.5], [15.548, -2.87, 5.5], [9.329, 2.868, 5.5], [9.329, -5.738, 5.5], [15.548, 1.434, 6.576], [9.329, -1.435, 6.576], [3.11, -1.435, 6.576], [9.329, 1.434, 6.576], [3.11, 1.434, 6.576], [15.548, -1.435, 6.576], [9.329, 4.302, 6.576], [9.329, -4.304, 6.576], [13.591, 1.434, 6.584], [7.372, -1.435, 6.584], [1.153, -1.435, 6.584], [7.372, 1.434, 6.584], [7.372, -7.172, 6.584], [13.591, -1.435, 6.584], [13.591, -4.303, 6.584], [7.372, -4.303, 6.584], [5.067, -4.303, 6.583], [11.286, -1.435, 6.583], [5.067, -1.435, 6.583], [11.286, 1.434, 6.583], [5.067, 1.434, 6.583], [17.505, -1.435, 6.583], [11.286, 4.302, 6.583], [11.286, -4.303, 6.583], [6.219, -5.738, 6.834], [12.438, -2.869, 6.834], [6.219, -2.869, 6.834], [12.438, -0.0, 6.834], [6.219, -0.0, 6.834], [0.0, -0.0, 6.834], [12.438, 2.868, 6.834], [6.219, 2.868, 6.834], [15.548, -0.0, 7.942], [9.329, -2.869, 7.942], [3.11, -2.869, 7.942], [9.329, -0.0, 7.942], [3.11, -0.0, 7.942], [15.548, -2.869, 7.942], [9.329, 2.868, 7.942], [9.329, -5.738, 7.942], [6.219, -5.737, 8.642], [12.438, -2.869, 8.642], [6.219, -2.869, 8.642], [12.438, -0.0, 8.642], [6.219, -0.0, 8.642], [0.0, -0.0, 8.642], [12.438, 2.868, 8.642], [6.219, 2.868, 8.642], [6.219, -4.303, 9.844], [12.438, -1.434, 9.844], [6.219, -1.434, 9.844], [12.438, 1.434, 9.844], [6.219, 1.434, 9.844], [6.219, -7.172, 9.844], [12.438, 4.303, 9.844], [12.438, -4.303, 9.844], [4.318, -4.303, 9.844], [10.537, -1.434, 9.844], [4.318, -1.434, 9.844], [10.537, 1.434, 9.844], [4.318, 1.434, 9.844], [16.756, -1.434, 9.844], [10.537, 4.303, 9.844], [10.537, -4.303, 9.844], [14.34, 1.434, 9.844], [8.12, -1.434, 9.844], [1.901, -1.434, 9.844], [8.12, 1.434, 9.844], [8.12, -7.172, 9.844], [14.34, -1.434, 9.844], [14.34, -4.303, 9.844], [8.12, -4.303, 9.844], [15.548, 0.0, 9.844], [9.329, -2.869, 9.844], [3.11, -2.869, 9.844], [9.329, 0.0, 9.844], [3.11, 0.0, 9.844], [15.548, -2.869, 9.844], [9.329, 2.869, 9.844], [9.329, -5.737, 9.844], [6.214, -5.733, 11.055], [12.432, -2.848, 11.04], [6.222, -2.875, 11.06], [12.441, -0.02, 11.04], [6.213, -0.027, 11.032], [0.008, 0.025, 11.032], [12.447, 2.864, 11.01], [6.21, 2.87, 11.01], [15.544, -0.003, 11.767], [9.33, -2.867, 11.773], [3.117, -2.876, 11.782], [9.332, -0.033, 11.777], [3.112, -0.002, 11.773], [15.547, -2.84, 11.772], [9.331, 2.865, 11.765], [9.323, -5.736, 11.778], [15.482, 1.43, 13.039], [9.317, -1.443, 13.073], [3.061, -1.434, 13.043], [9.32, 1.423, 13.012], [3.161, 1.427, 13.039], [15.556, -1.438, 13.061], [9.34, 4.308, 13.011], [9.394, -4.307, 13.035], [13.588, 1.377, 13.178], [7.369, -1.439, 13.112], [1.167, -1.394, 13.125], [7.415, 1.385, 13.052], [7.409, -7.168, 13.086], [13.604, -1.432, 13.112], [13.651, -4.249, 13.095], [7.398, -4.316, 13.107], [5.04, -4.303, 13.117], [11.266, -1.441, 13.119], [5.029, -1.44, 13.088], [11.229, 1.372, 13.128], [5.057, 1.388, 13.131], [17.506, -1.437, 13.099], [11.244, 4.345, 13.046], [11.289, -4.254, 13.164], [6.232, -5.742, 12.881], [12.457, -2.889, 12.838], [6.205, -2.874, 12.892], [12.418, 0.016, 12.836], [6.213, 0.021, 12.826], [0.007, -0.027, 12.828], [12.37, 2.879, 13.675], [6.296, 2.862, 13.662], [15.606, 0.001, 14.199], [9.27, -2.898, 14.213], [3.024, -2.862, 14.222], [9.27, 0.007, 14.241], [3.105, 0.001, 14.214], [15.591, -2.884, 14.238], [9.332, 2.867, 14.181], [9.423, -5.752, 14.216], [12.504, -1.381, 16.317], [17.656, -0.922, 16.319], [22.756, -0.355, 16.146], [15.597, -5.714, 16.159], [20.883, -5.308, 16.188], [19.769, 3.859, 16.322], [11.527, -3.679, 16.323], [16.623, -3.217, 16.104], [21.827, -2.792, 16.179], [14.571, -8.116, 16.127], [13.522, 1.037, 16.328], [18.733, 1.544, 16.29], [13.975, -3.452, 16.26], [19.12, -2.971, 16.296], [24.364, -2.517, 16.305], [10.943, 0.802, 16.289], [16.145, 1.257, 16.3], [21.23, 1.831, 16.254], [9.963, -1.601, 16.372], [15.04, -1.079, 16.363], [20.166, -0.614, 16.242], [12.918, -5.876, 16.122], [18.261, -5.419, 16.129], [17.25, 3.659, 16.245], [9.702, -0.048, 18.395], [14.899, 0.415, 18.43], [20.098, 0.875, 18.392], [12.846, -4.438, 18.386], [17.996, -3.941, 18.332], [23.178, -3.429, 18.376], [8.672, -2.482, 18.426], [13.875, -2.021, 18.429], [19.08, -1.527, 18.424], [11.79, -6.766, 18.364], [16.971, -6.287, 18.333], [15.928, 2.777, 18.375], [11.28, -2.256, 18.449], [16.473, -1.8, 18.397], [21.67, -1.316, 18.318], [14.377, -6.544, 18.266], [13.329, 2.56, 18.382], [18.517, 3.028, 18.424], [7.137, -0.303, 18.382], [12.298, 0.157, 18.424], [17.494, 0.621, 18.417], [10.232, -4.653, 18.363], [15.428, -4.178, 18.32], [20.605, -3.697, 18.327], [10.04, -3.13, 20.524], [15.223, -2.652, 20.524], [20.406, -2.174, 20.524], [13.15, -7.433, 20.524], [12.114, 1.651, 20.524], [17.296, 2.129, 20.524], [11.077, -0.74, 20.524], [16.26, -0.262, 20.524], [21.442, 0.216, 20.524], [14.187, -5.043, 20.524], [19.369, -4.565, 20.524], [18.333, 4.519, 20.524], [8.486, -0.979, 20.524], [13.668, -0.501, 20.524], [18.851, -0.023, 20.524], [11.595, -5.282, 20.524], [16.778, -4.804, 20.524], [21.96, -4.326, 20.524], [12.632, -2.891, 20.524], [17.814, -2.413, 20.524], [22.997, -1.935, 20.524], [15.741, -7.194, 20.524], [14.705, 1.89, 20.524], [19.888, 2.368, 20.524], [12.459, -1.377, 22.67], [17.642, -0.899, 22.67], [22.824, -0.421, 22.67], [15.569, -5.68, 22.67], [20.751, -5.202, 22.67], [19.715, 3.882, 22.67], [11.422, -3.768, 22.67], [16.605, -3.29, 22.67], [21.788, -2.812, 22.67], [14.532, -8.071, 22.67], [13.496, 1.013, 22.67], [18.678, 1.491, 22.67], [14.014, -3.529, 22.67], [19.196, -3.051, 22.67], [24.379, -2.572, 22.67], [10.904, 0.774, 22.67], [16.087, 1.252, 22.67], [21.27, 1.73, 22.67], [9.868, -1.616, 22.67], [15.05, -1.138, 22.67], [20.233, -0.66, 22.67], [12.977, -5.919, 22.67], [18.16, -5.441, 22.67], [17.123, 3.643, 22.67]]}, "notes_on_the_results": {"warnings": ["The film lies on a thinner slab than the surface energy is for, and wasn't tried on a thicker one."]}, "run_times": ["search of a film's placings with PET-MAD (240 atoms): 274 s on 16 vCPUs (AMD EPYC).", "r²SCAN+rVV10 relaxation of a slab, 5 runs (96 to 240 atoms): 110 to 1,842 s each on 16 vCPUs (AMD EPYC, Intel Xeon).", "r²SCAN+rVV10 levels of a slab (240 atoms): 427 s on 16 vCPUs (AMD EPYC)."]}